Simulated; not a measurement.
{"series": "Permittivity and gap: perovskite ATiO₃ with 1 K for A and 1 Ta for Ti in 8 formula units, with its cations in a quasi-random order, stress-free", "what_changes": "A", "about": "These values are gathered from the members' own records, and the series may have further members that aren't given here. A pair of members is compared in the methods that have both. The methods disagree on it if two put it in opposite orders, each by more than any stated margin, and it's otherwise too close to tell if one is within that margin. Signs are counted likewise. A percentage is null where the mean size is within the margin. Agreement between methods doesn't show that they're right.", "quantities": [{"quantity": "1000 over the mean static permittivity", "methods_and_checks": [{"for": ["Ba"], "about": "DFT in VASP at 0 K, in small ordered cells, from structures that the learned potential PET-MAD proposed. Each functional has its own relaxations. A ferroelectric cell's permittivity is that of one frozen domain. So a dopant or strain that makes it more polar can lower it here, and yet raise it at room temperature, by bringing the Curie point nearer. No such permittivity has a check against measurements. Of the checks against measurements that bear on such cells, r²SCAN+rVV10 passed 2 and missed 3, as the members' records say. It missed the check of changes with doping and alloying. A doped cell is one arrangement in one shape of cell, either of which can decide the sign of a change."}, {"for": ["Ca"], "about": "DFT in VASP at 0 K, in small ordered cells, from structures that the learned potential PET-MAD proposed. Each functional has its own relaxations. A ferroelectric cell's permittivity is that of one frozen domain. So a dopant or strain that makes it more polar can lower it here, and yet raise it at room temperature, by bringing the Curie point nearer. No such permittivity has a check against measurements. Of the checks against measurements that bear on such cells, r²SCAN+rVV10 passed 2 and missed 3, as the members' records say. It missed the check of changes with doping and alloying. A doped cell is one arrangement in one shape of cell, either of which can decide the sign of a change. Undoped CaTiO₃'s permittivity in r²SCAN+rVV10 is about 290 to 590 along its axes, against a measured 170 at room temperature (quoted by Železný and others)."}], "members": [{"member": "Ba", "note": "By formal charges, its ions' shifts give a polarisation in µC/cm² of 20.5 in r²SCAN+rVV10, 20.3 in PBEsol and 16.5 in the LDA. Its own record lists a doubt.", "r²SCAN+rVV10": 19.3, "PBEsol": 18.1, "LDA": 14.4}, {"member": "Ca", "note": "Its own record lists a doubt.", "r²SCAN+rVV10": 5.7, "PBEsol": 6.0}]}, {"quantity": "the permittivity between fields of ±1 MV/cm along the most polarisable axis", "methods_and_checks": ["DFT in VASP at 0 K, in small ordered cells, from structures that the learned potential PET-MAD proposed. Each functional has its own relaxations. Of the checks against measurements that bear on such cells, r²SCAN+rVV10 passed none and missed 1, as the members' records say. A doped cell is one arrangement in one shape of cell, either of which can decide the sign of a change."], "members": [{"member": "Ba", "note": "The field switches it in the LDA. Its own record lists a doubt.", "r²SCAN+rVV10": 56.1, "PBEsol": 62.0, "LDA": 235.0}, {"member": "Ca", "note": "Its own record lists a doubt.", "r²SCAN+rVV10": 165.0, "PBEsol": 176.0}]}, {"quantity": "the gap, in eV", "methods_and_checks": ["DFT in VASP at 0 K, in small ordered cells, from structures that the learned potential PET-MAD proposed. Each functional has its own relaxations, but for the hybrids and any G₀W₀, which are on the r²SCAN+rVV10 structures. Of the checks against measurements that bear on such cells, HSE06 passed 1 and missed none, as the members' records say. A doped cell is one arrangement in one shape of cell, either of which can decide the sign of a change."], "members": [{"member": "Ba", "note": "Its own record lists a doubt.", "r²SCAN+rVV10": 2.63, "PBEsol": 2.22, "LDA": 2.08, "HSE06": 3.73, "dielectric-dependent hybrid": 3.78}, {"member": "Ca", "note": "Its own record lists a doubt.", "r²SCAN+rVV10": 2.72, "PBEsol": 2.37, "LDA": 2.33, "HSE06": 3.88, "dielectric-dependent hybrid": 3.85}], "agreement": {"margin": 0.02, "all methods": {"on_each_member's_sign": {"agree": 2, "disagree": 0}, "on_each_pair's_order": {"agree": 1, "disagree": 0}}, "PBEsol against r²SCAN+rVV10": {"on_each_member's_sign": {"agree": 2, "disagree": 0}, "on_each_pair's_order": {"agree": 1, "disagree": 0}, "mean_difference": -0.38, "mean_absolute_difference_as_percent_of_the_mean_size": 14.2, "mean_absolute_difference_in_changes_between_members_as_percent_of_their_mean_size": 66.7}, "LDA against r²SCAN+rVV10": {"on_each_member's_sign": {"agree": 2, "disagree": 0}, "on_each_pair's_order": {"agree": 1, "disagree": 0}, "mean_difference": -0.47, "mean_absolute_difference_as_percent_of_the_mean_size": 17.6, "mean_absolute_difference_in_changes_between_members_as_percent_of_their_mean_size": 177.8}, "HSE06 against r²SCAN+rVV10": {"on_each_member's_sign": {"agree": 2, "disagree": 0}, "on_each_pair's_order": {"agree": 1, "disagree": 0}, "mean_difference": 1.13, "mean_absolute_difference_as_percent_of_the_mean_size": 42.2, "mean_absolute_difference_in_changes_between_members_as_percent_of_their_mean_size": 66.7}, "dielectric-dependent hybrid against r²SCAN+rVV10": {"on_each_member's_sign": {"agree": 2, "disagree": 0}, "on_each_pair's_order": {"agree": 1, "disagree": 0}, "mean_difference": 1.14, "mean_absolute_difference_as_percent_of_the_mean_size": 42.6, "mean_absolute_difference_in_changes_between_members_as_percent_of_their_mean_size": 22.2}}}]}